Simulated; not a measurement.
{"property": "binding of a point defect to a dislocation", "host": "SiC", "host_structure": "4H", "dislocation": "basal 30° Shockley partial", "burgers_vector": "1/3⟨1-100⟩, 1.78 Å long", "line": "⟨11-20⟩", "glide_plane": "(0001)", "core": "Si core", "form": "glide set, with its core atoms paired along the line", "defect": "Fe in place of Si", "series": ["Substitutes for Si, and its vacancy, at the basal 30° Shockley partial (Si core) in 4H-SiC, by defect", "Fe in place of Si at the dislocations of 4H-SiC, by dislocation"], "definition": "The defect's energy in the perfect crystal less that at its best place found at the core, each over the same cell without it, so that a positive value means attraction. The defect is defined by the atoms added and removed, and may take any shape. The main value has the Fermi level at the middle of each method's own gap, and on each side the charge that HSE06 makes stable there, among those found. The cores' own bands keep their filling.", "cell": "A periodic cell of 896 atoms, 12.3 Å long along the line, has two straight dislocations of opposite sign, joined by a ribbon of single Shockley stacking fault. Each lies 17 Å from the nearest other, and the cell was strained to cancel its mean stress, except along the line. The two cores are chemically unlike. One dislocation takes the defect.", "method": "Plane-wave PAW DFT in our DFT code, at 0 K, with no vibrations or spin–orbit coupling. Every run has a cutoff of 330 eV (the middle of its fade, and below the program's default for many elements) and Gaussian smearing of 0.01 eV. r²SCAN relaxed the structures, at its own lattice. The values in HSE06 and a dielectric-dependent r²SCAN hybrid (15.1% exact exchange, which is 1/ε∞ in r²SCAN) are single points on those. Each supercell's energy follows our DFT code's search for lower electronic states, magnetic ones included. The reference is a perfect supercell of 896 atoms with the same length along the line. Forces are under 0.02 eV/Å, at the k-point (¼, ¼, ¼). Charged cells have Kumagai and Oba's correction, with r²SCAN's static permittivity (a mean of 10.0), and the two cells are aligned by the potential at the atoms farthest from the cores. A charge counts only where our own test finds its carriers bound to the defect, and not spread through the cell or along a core. A carrier that only a hybrid's own relaxation would trap is missed.", "search": "At the core the learned potential PET-OMat made 62 relaxations, from unlike sites and from random leaps. At each charge of the main search another learned potential relaxed 41 starts. DFT relaxed 17 structures: the lowest of those and some sites picked for their strain or bonding, and at other charges its own lowest and some with a bond opened. The perfect crystal was searched likewise, with 10 in DFT. At the charge −1 at the core, HSE06 was also run on a structure of higher spin (4 C at 2.03–2.07 Å, 2.7 Å from the core's middle), which in r²SCAN has 5 μB and lies 0.21 eV above the best. Each hybrid that ran at that charge takes the lower of the two, which in HSE06 is that structure. At the charge +1 in the perfect crystal, HSE06 was also run on a structure of higher spin (4 C at 1.93 Å), which in r²SCAN has 3 μB and lies 0.10 eV above the best. Each hybrid that ran at that charge takes the lower of the two, which in HSE06 is that structure.", "known_errors": "This kind of calculation missed its small check against measurements. In Si, r²SCAN binds neutral O 44% and neutral B 90% more strongly than measured, and neutral Au 53% more weakly, though measurements average over sites. A weaker check of sites, mostly against images of nitride alloys, passed with 9 of 10: in eight cases in GaN, AlN and diamond (four from one experiment) r²SCAN puts the solute on the observed side of the core, as its size alone would, and in GaN it picks the dislocation that gathers more Al, but not the one that gathers more Mg. Binding energies in other hosts, and the charge levels, are unchecked. In 15 repeats, a cell with 1.8 times the atoms changed r²SCAN's binding by 0.025 eV (3%) on average, and by up to 0.08 eV (20%) for a charged dopant in GaAs. In 5, a longer line changed it by 0.016 eV (1%) on average. In 29 random cases, two searches from different seeds, one twice as wide and neither with exchanges of atoms, gave main values within 0.05 eV in 25. For a vacancy and an interstitial in SiC they differed by 0.6 and 0.7 eV (19 and 66%). In 6 cases the energy at some charge differed by over 0.1 eV, so the other charges and the levels are less sure. On 67 bindings in 14 semiconductors, r²SCAN in VASP differed by 0.024 eV (2%) on average, and at most by 0.18 eV (43%), for Cu in InP. That leaves out five in which VASP ended in another spin state, and those in which it gave no value. In 58 tests of r²SCAN, PBEsol and RPBE on small cells, these settings gave forces within 0.5% of those at 600 eV with the default cores.", "charge": {"at_the_core": 0, "in_the_perfect_crystal": -1}, "binding_energy_eV": {"r²SCAN": 1.03, "HSE06": 1.04, "dielectric-dependent r²SCAN hybrid": 0.98}, "agreement": "All find attraction. They span 0.06 eV, or 6% of their mean size.", "by_charge": {"+2": {"r²SCAN at the core": "3 C at 1.84–1.88 Å, 2.0 μB, but not stable while the clean core is neutral, so the core itself may hold these carriers", "r²SCAN in the perfect crystal": "4 C at 1.88–1.89 Å, 2.0 μB, and metastable, as freeing carriers to a band gains 0.06 eV"}, "+1": {"r²SCAN at the core": "3 C at 1.86–1.90 Å, 3.0 μB", "r²SCAN in the perfect crystal": "4 C at 1.88–1.89 Å, 1.0 μB", "binding_eV": {"r²SCAN": 1.76, "HSE06": 2.16}}, "0": {"r²SCAN at the core": "3 C at 1.90–1.95 Å, 4.0 μB", "r²SCAN in the perfect crystal": "4 C at 1.96–1.97 Å, 4.0 μB", "binding_eV": {"r²SCAN": 1.49, "HSE06": 1.73}}, "−1": {"r²SCAN at the core": "3 C + 1 Si at 1.94–2.35 Å, 3.0 μB", "r²SCAN in the perfect crystal": "4 C at 2.00 Å, 5.0 μB", "binding_eV": {"r²SCAN": 0.65, "HSE06": 0.48}}, "−2": {"r²SCAN at the core": "4 C at 2.06–2.10 Å, 4.0 μB", "r²SCAN in the perfect crystal": "4 C at 2.02–2.03 Å, 4.0 μB", "binding_eV": {"r²SCAN": 0.66, "HSE06": 0.73}}}, "charge_levels": {"about": "Transitions between the charges that count, in eV above the perfect crystal's valence edge, so with no shallow, hydrogen-like ones. HSE06 has only the charges that r²SCAN makes stable, or nearly so, in or near its gap, at the core or in the crystal. The core's are given only within the window in which the clean core stays neutral, as judged by the clean array's bands and by opening a bond to trap two carriers.", "r²SCAN": {"crystal's_gap": 2.61, "in_the_perfect_crystal": {"+1/0": 0.52, "0/−1": 0.84}, "window": [0.44, 2.44], "at_the_core": {"+1/0": 0.79, "0/−1": 1.69}, "binding_eV_with_the_Fermi_level_at_the_window's_ends": [1.76, 0.65]}, "HSE06": {"crystal's_gap": 3.14, "in_the_perfect_crystal": {"+2/+1": 0.03, "+1/0": 0.46, "0/−1": 0.88, "−1/−2": 2.86}, "window": [0.72, 2.96], "at_the_core": {"+1/0": 0.88, "0/−1": 2.13, "−1/−2": 2.61}, "binding_eV_with_the_Fermi_level_at_the_window's_ends": [1.9, 0.73]}}, "by_place": {"about": "r²SCAN's binding at each unlike place that it relaxed, with the charge 0 there and in the perfect crystal. The crystal has hexagonal and cubic sites, and the reference is the lower, so a place of the other sort includes their difference.", "columns": ["x from the core's middle (Å)", "y", "the clean site's volume (% over the crystal's)", "nearest atoms", "binding (eV)"], "rows": [[0.1, 0.4, 11.6, "3 C at 1.90–1.95 Å", 1.49], [0.1, 0.4, 11.1, "3 C at 1.90–1.96 Å", 1.46], [-2.3, 0.2, -1.8, "4 C at 1.99–2.06 Å", 0.94], [2.4, 0.2, -3.1, "4 C at 2.01–2.06 Å", 0.91], [0.9, 2.7, -4.7, "4 C at 1.95–1.99 Å", 0.64], [11.6, 7.8, -0.7, "4 C at 1.97–1.98 Å", 0.0, "between the dislocations"]]}, "structures_in_r²SCAN": {"about": "Of the main states. Atoms are given in Å from the guest, with z along the line, and at the core y normal to (0001). The crystal's nearest neighbours are 1.89 Å apart. A Löwdin charge depends on its basis, and suits only a comparison of the two places.", "clean_core": {"period_ang": 6.16, "in_6.16_ang_of_line": {"rings_of_3_4_5_or_7_atoms": {"5": 3}, "atoms_without_their_four_usual_neighbours": {"Si bonded to 3 C and 1 Si": 2}}, "shortest_and_longest_bonds_ang": {"Si–C": [1.83, 1.99], "Si–Si": [2.36, 2.36]}, "least_and_greatest_bond_angle_deg": [91, 124]}, "at_the_core": {"ang_from_the_core's_middle": 0.4, "side": "the extra half-plane's (compressed)", "clean_site's_Voronoi_volume_percent_over_the_crystal's": 11.6, "clean_site's_neighbours": {"C": 3, "Si": 1}, "electron's_potential_energy_at_the_clean_site_over_the_far_atoms'_eV": 0.46, "nearest_atoms": "3 C at 1.90–1.95 Å", "ang_off_its_site": 0.17, "host_atoms_that_moved_over_0.3_bonds": 0, "Lowdin_charge_e": 1.16, "moment_added_to_the_cell_muB": 4.0, "guest's_Hirshfeld_moment_muB": 3.21, "atoms": ["Fe 0.00 0.00 0.00", "C -1.70 -0.84 0.19", "C 0.00 1.92 -0.20", "C 1.68 -0.84 -0.53", "Si -0.04 0.02 2.57", "Si 2.53 -0.17 1.03", "Si -2.47 -0.14 -1.43", "Si 0.88 2.44 1.31", "Si -1.76 2.41 -0.06", "Si -1.39 -2.67 0.40", "Si -2.57 -0.16 1.66", "Si 0.88 2.41 -1.75", "C 1.60 -0.80 2.56", "Si 1.44 -2.67 -0.78", "Si 2.54 -0.18 -2.00", "C 2.60 1.72 1.19"]}, "in_the_perfect_crystal": {"nearest_atoms": "4 C at 2.00 Å", "ang_off_its_site": 0.0, "host_atoms_that_moved_over_0.3_bonds": 0, "Lowdin_charge_e": 1.37, "moment_added_to_the_cell_muB": 5.0, "guest's_Hirshfeld_moment_muB": 3.66, "charge_correction_eV": 0.07, "atoms": ["Fe 0.00 0.00 0.00", "C -0.95 -0.67 1.63", "C -0.94 -0.67 -1.63", "C 1.89 -0.67 0.00", "C 0.00 2.00 0.00", "Si -0.01 -0.01 3.07", "Si -0.01 -0.01 -3.08", "Si 2.67 -0.01 1.53", "Si 2.67 -0.01 -1.53", "Si -2.66 -0.01 -1.55", "Si -2.66 -0.01 1.55", "Si 1.78 -2.51 0.00", "Si 1.77 2.52 0.00", "Si -0.89 -2.51 -1.55", "Si -0.89 -2.51 1.55", "Si -0.89 2.52 1.53", "Si -0.89 2.52 -1.53"]}}, "run_times": ["r²SCAN relaxation of the host alone in the dipole's cell, with a search for lower electronic states, in our DFT code (896 atoms): 552 s on 32 vCPUs (AMD EPYC).", "a search of a defect's sites and shapes, with the learned potential PET-OMat, 2 runs (896 atoms): 208 to 282 s each on 16 vCPUs (AMD EPYC, Intel Xeon).", "r²SCAN relaxation of the defect in the dipole's cell, with a search for lower electronic states, in our DFT code, 17 runs (896 atoms): 73 to 217 s each on one H100.", "relaxations with a learned potential, and not DFT, 10 runs (896 atoms): 7 to 14 s each on one shared H100.", "r²SCAN relaxation of the host after the guest has left, in the dipole's cell, with a search for lower electronic states, in our DFT code, 2 runs (896 atoms): 33 s each on one H100.", "HSE06 single point of the defect in the dipole's cell, with a search for lower electronic states, in our DFT code, 6 runs (896 atoms): 119 to 292 s each on one H100.", "HSE06 single point of the host alone in the dipole's cell, with a search for lower electronic states, in our DFT code (896 atoms): 57 s on one H200.", "r²SCAN relaxation of carriers that the clean core traps, in the dipole's cell, with a search for lower electronic states, in our DFT code, 2 runs (896 atoms): 548 to 551 s each on 32 vCPUs (AMD EPYC).", "HSE06 single point of carriers that the clean core traps, in the dipole's cell, with a search for lower electronic states, in our DFT code (896 atoms): 56 s on one H200.", "dielectric-dependent r²SCAN hybrid single point of the defect in the dipole's cell, with a search for lower electronic states, in our DFT code (896 atoms): 268 s on one H100.", "dielectric-dependent r²SCAN hybrid single point of the host alone in the dipole's cell, with a search for lower electronic states, in our DFT code (896 atoms): 78 s on one H200.", "r²SCAN relaxation of the host alone in the perfect supercell, with a search for lower electronic states, in our DFT code (896 atoms): 455 s on 32 vCPUs (AMD EPYC).", "r²SCAN relaxation of the defect in the perfect supercell, with a search for lower electronic states, in our DFT code, 10 runs (896 atoms): 64 to 241 s each on one H100.", "HSE06 single point of the defect in the perfect supercell, with a search for lower electronic states, in our DFT code, 6 runs (896 atoms): 127 to 585 s each on one H100.", "HSE06 single point of the host alone in the perfect supercell, with a search for lower electronic states, in our DFT code (896 atoms): 61 s on one H200.", "dielectric-dependent r²SCAN hybrid single point of the defect in the perfect supercell, with a search for lower electronic states, in our DFT code (896 atoms): 204 s on one H100.", "dielectric-dependent r²SCAN hybrid single point of the host alone in the perfect supercell, with a search for lower electronic states, in our DFT code (896 atoms): 88 s on one H100."]}